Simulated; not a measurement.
{"material": "R-3m Sb(0001) on Pm-3n Nb₃Au(111)", "family": "joints between two conductors", "design": {"substrate": "Nb3Au", "film": "Sb", "fit": 1}, "method": "One abrupt interface between two stoichiometric slabs in vacuum, at 0 K, with the film strained to the substrate. Indices are on the axes of each space group's standard setting. Each crystal was relaxed beforehand in r²SCAN+rVV10 in VASP. The learned potential PET-MAD ranked its faces and endings, and with D3 chose the arrangement, and but for magnetic metals and some other magnets set the film's thinning and inner displacements and each slab's far face, which DFT holds as they are. r²SCAN+rVV10 in our DFT code (PAW, 480 eV, dipole correction) relaxed up to 6 Å on each side of the interface, and the same atoms of each slab alone, for up to three pairs of endings. The values are those of the pair with the highest work of separation less the cost of its two cuts, which is the potential's less what the bare slabs gain in DFT.", "check_against_measurements": {"summary": "The works were compared with published values for 30 pairs. The 6 pairs of solid elements, whose values rest on estimated surface energies, were 0.27 J/m² off (root mean square), but the 24 of a metal on a carbide, nitride or boride, mostly measured as liquid drops and then raised by 28% (the median by which the solid metals' calculated surface energies exceed their liquids' measured surface tensions), were 1.3 J/m² too high on average, and their differences hardly beat predicting none (1.15 against 1.26 J/m²). The work functions of 41 faces, nearly all of elements, were 0.31 eV off, and 0.11 eV too low on average. Works between other compounds, and the distance, are unchecked. About a fifth of the library was added after this comparison: most of its magnets, ordered alloys and semimetals, every crystal of over 24 atoms, and those with Pr, Nd or a noble gas.", "properties": {"work of separation": {"bar": "missed, with an error in a change of 1.18 J/m², against a bar of 0.45 and 1.44 for predicting no change", "least_change_taken_as_resolved": "1.45 J/m²"}, "contact potential": {"bar": "missed, with an error in a change of 0.41 eV, against a bar of 0.30 and 0.82 for predicting no change", "least_change_taken_as_resolved": "0.45 eV"}}}, "warnings": ["Nothing tests how far the two crystals would react in time, or whether this interface could be grown. Other faces, endings or oxygen contents can give very different values."], "caution": "Some of these results are doubtful; see the notes after them.", "substrate": {"formula": "Nb3Au", "space_group": "Pm-3n", "lattice_lengths_A": [5.203, 5.203, 5.203], "face": "(111)", "cells_in_the_ending": 1, "outer_planes_before_relaxing": "Nb₃, Au at 0.8 Å, Nb₃ at 1.5 Å, Au at 2.3 Å", "on_the_relaxed_bare_face": "each element's outermost atom lies at a depth of 0.0 Å for Nb and 0.4 Å for Au", "bare_work_function_eV": 3.99}, "film": {"formula": "Sb", "space_group": "R-3m", "lattice_lengths_A": [4.33, 4.33, 11.337], "face": "(0001)", "cells_in_the_ending": 1, "outer_planes_before_relaxing": "Sb, Sb at 1.5 Å", "note": "The lattice lengths are the unstrained crystal's, and the bare levels the strained film's.", "bare_work_function_eV": 4.11}, "fit": "3 cells of Sb(0001) on 1 of Nb₃Au(111), with [10-10] along [10-1], in 46.9 Å² and 56 atoms; the film is strained by −1.9% and −1.9% in the plane and +2.4% along its normal", "values": {"work_of_separation_J_per_m2": 2.36, "shortest_distance_across_A": 2.87, "contact_potential_eV": 0.12}, "standard_errors": {}, "definitions": {"work_of_separation_J_per_m2": "The energy to part the interface into two relaxed slabs, with the film still strained.", "shortest_distance_across_A": "The shortest distance between an atom of the substrate and one of the film.", "contact_potential_eV": "The film's work function less the substrate's, on the bare faces that join."}, "search": ["the learned potential PET-MAD, with D3's dispersion, relaxed 32 placings of 2 pairs of endings, and has a work of separation of 2.67 J/m² for this one", "Nb₃Au ends, before relaxing and in one cell of its face, in Nb₃, Au at 0.8 Å, Nb₃ at 1.5 Å, Au at 2.3 Å", "Sb ends, before relaxing and in one cell of its face, in Sb, Sb at 1.5 Å"], "other_endings": ["in the same DFT with Nb₃Au ending in Au, Nb₃ at 0.8 Å, Au at 1.5 Å, Nb₃ at 2.3 Å, which ranks 0.47 J/m² behind: contact potential +0.00 eV and work of separation 1.90 J/m², with a bare work function of 4.11 eV for Nb₃Au and Sb–Au nearest across (its joined cell's furthest atom, of Sb, moved 1.06 Å)"], "bonding": "shortest distance across 2.87 Å (Sb–Nb, the film's atom first); contacts within 1.17 times their covalent radii and 0.7 Å of both atoms' shortest: Sb–Nb 32.0 per nm² at 2.87–3.08 Å, Sb–Au 6.4 per nm² at 3.17–3.20 Å", "structure": {"cell_A": [[7.359, 0.0, 0.0], [-3.679, 6.373, 0.0], [0.0, 0.0, 40.32]], "symbols": "Au Nb Nb Nb Au Nb Nb Nb Au Nb Nb Nb Au Nb Nb Nb Au Nb Nb Nb Au Nb Nb Nb Au Nb Nb Nb Au Nb Nb Nb Sb Sb Sb Sb Sb Sb Sb Sb Sb Sb Sb Sb Sb Sb Sb Sb Sb Sb Sb Sb Sb Sb Sb Sb", "substrate_atoms": 32, "positions_from_the_learned_potential_A": [[-0.01, 4.25, 7.38], [2.95, 4.79, 8.06], [1.73, 0.17, 8.05], [6.35, 1.43, 8.06], [3.68, 2.12, 8.56], [1.06, 5.84, 9.39], [-1.91, 4.37, 9.39], [0.85, 2.54, 9.39], [-3.68, 6.37, 10.32], [2.78, 0.53, 10.82], [5.5, 2.14, 10.82], [2.75, 3.7, 10.82], [-0.0, 4.25, 11.61], [0.94, 1.63, 12.4], [5.47, 0.0, 12.4], [4.62, 4.74, 12.4], [3.68, 2.12, 13.11], [-0.93, 2.64, 13.84], [1.85, 4.25, 13.84], [-0.94, 5.86, 13.84], [3.68, 6.37, 14.59], [4.62, 3.73, 15.4], [1.82, 2.14, 15.39], [4.59, 0.51, 15.39], [-0.0, 4.25, 16.04], [2.75, 4.84, 16.84], [-1.88, 6.34, 16.84], [-0.87, 1.58, 16.83], [3.68, 2.13, 17.5], [0.77, 5.81, 18.36], [-1.75, 4.15, 18.35], [0.97, 2.79, 18.33], [0.03, 4.25, 32.94], [-1.19, 2.12, 31.4], [-2.42, 4.24, 29.01], [3.71, 2.12, 27.47], [-1.19, 2.12, 25.16], [4.91, 4.22, 23.57], [0.01, 4.23, 20.72], [5.95, 1.51, 19.63], [-3.65, 6.37, 32.94], [2.49, 4.25, 31.4], [1.26, 6.37, 29.01], [0.03, 4.25, 27.47], [2.49, 4.25, 25.16], [4.93, 0.03, 23.58], [-3.65, 6.36, 21.72], [3.08, 4.37, 19.64], [3.71, 2.12, 32.94], [-1.19, 6.37, 31.4], [1.26, 2.12, 29.01], [-3.65, 6.37, 27.47], [-1.19, 6.37, 25.16], [1.29, 2.11, 23.57], [3.72, 2.12, 21.54], [2.04, 0.51, 19.64]], "relaxed_positions_A": [[-0.01, 4.25, 7.38], [2.95, 4.79, 8.06], [1.73, 0.17, 8.05], [6.35, 1.43, 8.06], [3.68, 2.12, 8.56], [1.06, 5.84, 9.39], [-1.91, 4.37, 9.39], [0.85, 2.54, 9.39], [-3.68, 6.37, 10.32], [2.78, 0.53, 10.82], [5.5, 2.14, 10.82], [2.75, 3.7, 10.82], [-0.0, 4.25, 11.61], [0.94, 1.63, 12.4], [5.47, 0.0, 12.4], [4.62, 4.74, 12.4], [3.68, 2.12, 13.11], [-0.94, 2.62, 13.87], [1.88, 4.25, 13.87], [-0.95, 5.88, 13.87], [3.68, 6.37, 14.59], [4.6, 3.74, 15.38], [1.82, 2.12, 15.39], [4.61, 0.51, 15.39], [-0.0, 4.25, 16.04], [2.77, 4.83, 16.88], [-1.9, 6.35, 16.88], [-0.89, 1.56, 16.88], [3.68, 2.13, 17.48], [0.79, 5.86, 18.32], [-1.78, 4.14, 18.33], [0.98, 2.75, 18.31], [0.04, 4.25, 33.03], [-1.18, 2.12, 31.49], [-2.41, 4.24, 29.1], [3.72, 2.12, 27.56], [-1.18, 2.12, 25.25], [4.91, 4.23, 23.64], [0.04, 4.26, 20.7], [5.9, 1.55, 19.72], [-3.64, 6.37, 33.03], [2.5, 4.25, 31.49], [1.27, 6.37, 29.1], [0.04, 4.24, 27.56], [2.5, 4.24, 25.25], [4.95, 0.03, 23.64], [-3.64, 6.37, 21.74], [3.04, 4.31, 19.72], [3.72, 2.12, 33.03], [-1.18, 6.37, 31.49], [1.27, 2.12, 29.1], [-3.64, 6.37, 27.56], [-1.18, 6.37, 25.25], [1.29, 2.1, 23.65], [3.73, 2.13, 21.71], [2.11, 0.52, 19.71]], "largest_force_eV_per_A": 0.045}, "notes_on_the_results": {"warnings": ["Sb has few states at its Fermi level, which its faces, strain or doping can therefore move, and it's calculated without spin–orbit coupling."]}, "run_times": ["structure search with the learned potential PET-MAD and D3 (56 atoms): 115 s on 16 vCPUs (AMD EPYC).", "r²SCAN+rVV10 relaxation of a slab in our DFT code, 5 runs (24 to 56 atoms): 45 to 313 s each on 16 vCPUs (AMD EPYC, Intel Xeon).", "r²SCAN+rVV10 single point of a slab in our DFT code, 2 runs (56 atoms): 216 to 234 s each on 60 vCPUs (AMD EPYC).", "r²SCAN+rVV10 single point of a slab in our DFT code, 3 runs (24 to 32 atoms): 76 to 198 s each on 16 vCPUs (AMD EPYC, Intel Xeon)."]}